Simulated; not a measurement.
{"formula": "Y2Si2O7", "space_group": "P2_1/c", "property": "vacancy", "of": {"defect": "Si vacancy", "charge": 0}, "method": {"name": "r²SCAN supercell, relaxed in a fixed cell", "program": "dft", "known_error": "In 25 pure metals the vacancy's energy was 0.3 eV from the measured one on average and up to 1.1 eV off, and five vacancies other than O's in compounds with a gap were 0.2 to 1.1 eV too low; no alloy or metallic compound was checked, and of magnetic compounds only two oxides, whose O vacancies were 0.3 and 0.9 eV too high."}, "notes": ["It is in a supercell of 88 atoms that repeats every 10.4 Å.", "In the compound the chemical potential of Si is at most its element's, and wherever it is lower, the vacancy costs less by as much.", "Only the neutral defect was calculated, though in a crystal with a gap a charged one may cost less.", "The remaining notes are on the crystal's structure and ground state.", "The gap in r²SCAN is typically 20 to 30% too narrow, by our tests."], "caution": "Some of these results are doubtful; see the notes after them.", "values": {"formation_energy_with_its_atom_put_in_its_element_eV": 14.02, "element_as": "Si (space group Fd-3m)", "change_of_net_moment_muB": 0.0}, "structure": {"cell": {"a": 4.701, "b": 10.852, "c": 5.595, "beta": 96.09}, "sites": [["Y", "4e", 0.388, 0.1507, 0.5927], ["Si", "4e", 0.1405, 0.6118, 0.3566], ["O", "2a", 0, 0, 0], ["O", "4e", 0.1178, 0.2019, 0.2512], ["O", "4e", 0.2946, 0.5513, 0.135], ["O", "4e", 0.3771, 0.6823, 0.5399]], "relaxed_in": "r²SCAN", "starting_structure": "a calculated one from the Materials Project"}, "ground_state": {"method": "r²SCAN", "program": "dft", "energy_above_hull_meV_per_atom": 0, "magnetic_order": "none"}, "notes_on_the_results": {"notes": ["With no atom moved, it would take 19.00 eV in a run without spin, and perhaps far less with spin.", "Relaxing moves the nearest atoms: 4 O by between 0.90 Å inwards and 0.35 Å outwards. That counts only the distance from the site, and the whole move is up to 1.62 Å. The distances that shorten by 0.4 Å or more, to under 3.6 Å, are 1 O–Y from 3.47 to 2.27 Å, 1 O–Y from 3.80 to 2.66 Å, 2 O–O from 2.68 to 1.43 Å, 1 Si–Y from 4.18 to 3.51 Å, 1 O–Y from 3.84 to 3.19 Å, 1 O–Y from 4.14 to 3.27 Å and 5 more, which may include new bonds.", "The crystal's gap in r²SCAN is 5.62 eV, and the vacancy leaves 4.0 electrons in it, about 0.6 eV above the valence band, and 2.0 electrons in it, about 1.1 eV above the valence band, and 2.0 empty states in it, about 4.8 eV above the valence band.", "A learned potential (PET-OMat) gave DFT its first guess. It also pushed the atoms around this vacancy to look for other minima, and the lowest that it reached in that way led DFT to a higher form. DFT also started from the undistorted crystal, and that gave the form that counts. Six further starting structures for DFT had a new bond or two between the vacancy's anions. Those gave no clearly lower form. Also relaxed: the same site from a pushed guess, 0.22 eV higher (its largest move is O's 1.65 Å, its shortest new contact is O–O at 1.40 Å and its highest filled level lies about 0.9 eV above the valence band); the same site from a starting structure with bonded anions, 0.43 eV higher (its largest move is O's 1.55 Å, its shortest new contact is O–O at 1.42 Å and its highest filled level lies about 1.1 eV above the valence band); the same site from a starting structure with bonded anions, 0.60 eV higher (its largest move is O's 1.86 Å, its shortest new contact is O–O at 1.40 Å and its highest filled level lies about 1.3 eV above the valence band); the same site from a starting structure with bonded anions, 0.66 eV higher; the same site from a starting structure with bonded anions, 0.83 eV higher; the same site from a starting structure with bonded anions, 0.88 eV higher; the same site from a starting structure with bonded anions, 0.92 eV higher."]}, "run_times": {"this_property": ["The learned potential PET-OMat, relaxations of a supercell with a vacancy (87 atoms, 1 defect position): 2.3 min on 16 vCPUs (AMD EPYC).", "r²SCAN relaxation in a fixed cell, 10 runs (6 k-points): from 38 s (88 atoms, 6 steps) to 3.7 min (87 atoms, spin-polarised, 18 steps) on 16 vCPUs (AMD EPYC), summing to 16 min.", "r²SCAN single point, 20 runs: from 12 s (22 atoms, 64 k-points) to 62 s (87 atoms, 6 k-points, spin-polarised) on 16 vCPUs, summing to 13 min.", "r²SCAN single point (22 atoms, 24 k-points): 11 s on 4 vCPUs (AMD EPYC).", "Together these used 8.3 vCPU-hours.", "Its runs, timed or not, include those on the perfect crystal, but not any shared ones behind its element's energy."]}}